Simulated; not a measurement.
{"formula": "V5Fe5Si6", "space_group": "Amm2", "property": "magnetic ground state among collinear orders", "method": {"name": "r²SCAN", "program": "dft", "known_error": "On metals of V to Ni other than oxides and halides in our tests, it told rightly whether a magnet has a net moment or is an antiferromagnet in 82 of 96, made strong magnets' net moments 14% too large on average, and gave moments to 13 of 22 that have no magnetic order. Its competing phases and elements may have used any of our builds. Put on one zero, their energies agreed within 0.13 meV per atom in nine of ten, but about one magnetic run in fifty ended in another state."}, "notes": ["The moments are spins alone, and a site's is that within a sphere whose radius is about 0.4 of its atom's shortest bond.", "A label such as V1 counts that element's sites, in the structure's order.", "Moments that are too large can reverse the polarisation's sign, as they do in iron.", "r²SCAN puts the magnetic metals Cr, Fe and Co too low in energy beside many of their compounds, so one that has been made can seem unstable, most of all where that element is among its competing phases.", "In our tests r²SCAN made most magnetic metals' net moments too large, a few by over half. A weak moment can be several times too large, and even a large one may not be real."], "caution": "Some of these results are doubtful; see the notes after them.", "structure": {"cell": {"a": 4.678, "b": 11.834, "c": 6.993}, "sites": [["V", "2a", 0, 0, 0], ["V", "4d", 0, 0.1157, 0.3583], ["V", "4e", 0.5, 0.1068, 0.1325], ["Fe", "2b", 0.5, 0, 0.4909], ["Fe", "8f", 0.2496, 0.1688, 0.75], ["Si", "2a", 0, 0, 0.6456], ["Si", "2b", 0.5, 0, 0.8325], ["Si", "4d", 0, 0.2036, 0.0438], ["Si", "4e", 0.5, 0.1992, 0.4525]], "relaxed_in": "r²SCAN", "starting_structure": "a calculated one from the Materials Project"}, "values": {"magnetic_order": "ferrimagnetic", "kind_of_order_is_decided_in_this_method": false, "net_moment_μB_per_formula_unit": 4.77, "magnetisation_T": 0.29, "site_moments_μB": {"V1": -0.73, "V2": [1.0, 0.95], "V3": [0.47, 0.16], "Fe1": 2.33, "Fe2": [2.04, -1.81]}, "spin_polarisation_at_fermi_level_percent": -3, "list_of_orders": [{"order": "parallel spins", "energy_meV_per_magnetic_atom": 0}, {"order": "spins opposed in none of the Fe2–Fe2 pairs at 2.33 Å, none of the V3–V3 pairs at 2.62 Å, none of the V2–V3 pairs at 2.83 Å, none of the Fe1–V3 pairs at 2.83 Å, all of the V1–V3 pairs at 2.85 Å and none of the Fe2–V1 pairs at 2.89 Å", "energy_meV_per_magnetic_atom": 12.6}, {"order": "spins opposed in none of the Fe2–Fe2 pairs at 2.33 Å, none of the V3–V3 pairs at 2.62 Å, none of the V2–V3 pairs at 2.83 Å, all of the Fe1–V3 pairs at 2.83 Å, all of the V1–V3 pairs at 2.85 Å and none of the Fe2–V1 pairs at 2.89 Å", "energy_meV_per_magnetic_atom": 15.9}, {"order": "spins opposed in all of the Fe2–Fe2 pairs at 2.33 Å and half of the Fe2–V1 pairs at 2.89 Å (0.6 μB on only 3/5 of the V)", "energy_meV_per_magnetic_atom": 83}]}, "ground_state": {"method": "r²SCAN", "program": "dft", "energy_above_hull_meV_per_atom": 25}, "notes_on_the_results": {"notes": ["By their coarse meshes of k-points, the list's energies can be several meV off.", "The polarisation is averaged over about 0.1 eV, and is negative since it favours the minority spin.", "The magnetic order is undecided, since the lowest states are too close to rank with confidence. One of them has a net moment of 13.4 μB per formula unit, and the values are for another. Spins are parallel out to 2.74 Å, and opposed in all of the V1–V2 pairs at 2.85 Å and in none of the Fe1–V2 pairs at 2.86 Å. That leaves out the V atoms with smaller moments.", "This is the lowest state found from 21 collinear starts. The list's distances and energies, per magnetic atom, are from rougher runs with fewer k-points, on the structure relaxed from parallel spins. The order that ends lowest has none of Fe2–Fe2 at 2.33 Å, none of V3–V3 at 2.62 Å, none of V2–V3 at 2.83 Å, none of Fe1–V3 at 2.83 Å, all of V1–V3 at 2.85 Å and half of Fe2–V1 at 2.89 Å opposed. With the two compared states relaxed and with the full k-points, this state lies 0.7 meV per magnetic atom below parallel spins. The list leaves out further states, from +17.5 up. The atoms that count as magnetic here are 3/5 of the V and all of the Fe.", "In its magnetic order, a distortion shifts atoms by up to 0.02 Å, which is averaged out in the structure that is given."]}}